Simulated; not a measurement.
{"material": "NbO", "space_group": "Pm-3m (221)", "method": "Plane-wave PAW DFT in our DFT code, on a perfect, fully ordered crystal, which may really be disordered, or stable only at another pressure or temperature. The main method, r²SCAN, relaxed it at 0 K within its space group, and searched its primitive cell for a lower electronic or magnetic state. Its Fermi surface is in r²SCAN, PBEsol, LAK (the meta-GGA of Lebeda, Aschebrock and Kümmel), HSE06 and r²SCAN with spin–orbit coupling, all from that structure and any moments, with no further search. Spin–orbit coupling is left out unless it's named. The interpolated bands were cut into sheets at a row of energies, for a thermal mean at 295 K, and Chambers's formula was summed over the electrons' semiclassical orbits on them, without magnetic breakdown. Except in any section on phonons, the scattering isn't calculated. Every state is assumed to have either the same mean free path λ or the same relaxation time, whose size then cancels from the weak-field Hall coefficient. In HSE06 the sheets are the program's coarser ones, since the run with the usual ones failed. The Hall tensors for assumed scattering in HSE06, at 295 K, and any bands' parts of them, come instead from further runs, in which our own code summed the weak-field limit of Chambers's formula over the sheets' triangles, with no orbits. Those sheets were cut at the usual accuracy, though in HSE06 without the program's optional refinement.", "definitions": "The Hall tensor R is that of E = (R B) × J, and is negative for electrons. Its mean is a third of its trace. The Hall density is 1/|eR|, from that mean, and counts the carriers only for a single round pocket. ρλ is the resistivity times an equal path, and its mean is that of the mean conductivity. The Hall mobility is the size of the mean R over the mean resistivity, so in an anisotropic metal it mixes directions. It's left out where the anisotropy is extreme, or puts it above the mobility for every choice of axes. The ballistic conductance is per area of the named plane. x lies along a, y in the plane of a and b, and z at right angles to both.", "tests": "Our tests, as shares of a Hall tensor's largest component (or of 0.5e-10 m³/C, if that is more), for assumed scattering: in the main method, finer meshes and sheets moved about 4,000 metals' tensors at 0 K by a median 0.3%, about one in 100 by over 10%, and the worst by 56%. Our own sum over the triangles stands in for the orbits where the usual sheets failed, where ρλ differs over tenfold between directions, or where the tensors at 0 and 295 K lie very far apart. In PBEsol, VASP with BoltzTraP2 repeated 131 cells of up to 8 atoms within a median 2.5% for equal paths and 5% for equal times, though a tenth were over about 20% off, and the worst 73%. The finer settings moved the mean transverse magnetoresistance at 100 T nm by a median 0.3% of itself and up to 20%, where it's over 0.001%. HSE06's k-mesh is twice as coarse as the others', and neither it nor the phonons' meshes were tested.", "lab_check": "Our Hall coefficients missed their lab check, which was fixed beforehand for equal paths. In 15 nonmagnetic compounds at room temperature, two of them silicides and none an aluminide, the main method's differed from the measured ones by a median 59%, with one sign wrong, and 5 of 14 elements' signs were wrong too. For equal times the compounds' differed by 57%, with no sign wrong. With the phonons' own scattering they differed by 39%, with no sign wrong, in the 14 that gave a value. Most of the measurements are of films or were read off figures, and three doubtful ones were left out. Other studies of three of our worst misses, which we looked for only afterwards, differ from those used by up to tenfold and lie nearer to ours, so these figures may overstate our errors up to twofold.", "doubts": ["Some of these results are doubtful; see the notes after them."], "with_the_phonons'_scattering": {"method": "The linearised Boltzmann equation was solved at 295 K, at each functional's own 0 K lattice and without spin–orbit coupling, with harmonic phonons and their couplings from density-functional perturbation theory. It leaves out thermal expansion, anharmonicity, defects and all other scattering. The mean free path is ρλ over the resistivity, averaged over three axes.", "by_method": {"r²SCAN": {"Hall_coefficient_1e-10_m3_C": 3.67, "resistivity_uohm_cm": 18.1, "mean_free_path_nm": 6.17, "Hall_mobility_cm2_V_s": 20.0, "cell_lengths_A": [4.217, 4.217, 4.217]}}, "the_resistivity's_lab_check": "This method missed its lab check. At room temperature the main method differed from the measured phonon-limited resistivities of 10 compounds by a factor of 1.6 on average (7 too low). Studies of one compound can differ by 70%. It differed from 16 less certain values, most of which include defects' resistance, by a factor of 1.9 on average (15 too low)."}, "Hall_coefficient_at_295_K_for_assumed_scattering_1e-10_m3_C": {"r²SCAN": {"equal_mean_free_paths": -0.817, "equal_relaxation_times": 0.151}, "PBEsol": {"equal_mean_free_paths": -1.16, "equal_relaxation_times": -0.368}, "LAK": {"equal_mean_free_paths": -0.721, "equal_relaxation_times": 0.296}, "HSE06": {"equal_mean_free_paths": -0.135, "equal_relaxation_times": 1.25}, "r²SCAN with spin–orbit coupling": {"equal_mean_free_paths": -0.821, "equal_relaxation_times": 0.17}}, "its_mean_for_equal_paths": {"sign": "All 5 methods with a value have it negative, though they share that assumption.", "range_across_methods_1e-10_m3_C": 1.02, "as_percent_of_their_mean_size": 140.0, "equal_times_give_the_opposite_sign_in": ["r²SCAN", "LAK", "HSE06", "r²SCAN with spin–orbit coupling"]}, "by_band_in_r²SCAN_for_equal_paths": {"about": "The bands near the Fermi level, upwards in energy, but for those with next to no part. Two that a screw axis sticks together on a face of the zone count as one.", "bands": [{"percent_of_the_conductivity": 5.2, "part_of_the_mean_Hall_coefficient_1e-10_m3_C": 0.373}, {"percent_of_the_conductivity": 71.1, "part_of_the_mean_Hall_coefficient_1e-10_m3_C": 0.266}, {"percent_of_the_conductivity": 23.7, "part_of_the_mean_Hall_coefficient_1e-10_m3_C": -1.46}]}, "magnetoresistance": {"about": "The rise of the resistivity in a field, in % and to no finer than 0.001, for equal paths. It depends only on the field times the path. A mean is over fields and currents along x, y and z. These values have no lab check.", "transverse_mean": {"r²SCAN": {"100 T nm": 1.2, "1000 T nm": 32.0}, "PBEsol": {"100 T nm": 1.2, "1000 T nm": 33.0}, "LAK": {"100 T nm": 1.2, "1000 T nm": 31.0}, "HSE06": {"100 T nm": 1.2, "1000 T nm": 28.0}, "r²SCAN with spin–orbit coupling": {"100 T nm": 1.1, "1000 T nm": 32.0}}, "longitudinal_mean": {"r²SCAN": {"100 T nm": 0.7, "1000 T nm": 19.0}, "PBEsol": {"100 T nm": 0.61, "1000 T nm": 19.0}, "LAK": {"100 T nm": 0.78, "1000 T nm": 20.0}, "HSE06": {"100 T nm": 0.87, "1000 T nm": 20.0}, "r²SCAN with spin–orbit coupling": {"100 T nm": 0.65, "1000 T nm": 19.0}}}, "Fermi_surface": {"r²SCAN": {"rho_lambda_1e-16_ohm_m2": 11.2, "mean_speed_1e5_m_s": 6.58, "ballistic_conductance_1e15_S_m2": {"(001)": 0.685, "(110)": 0.667, "(111)": 0.65}}, "PBEsol": {"rho_lambda_1e-16_ohm_m2": 10.3, "mean_speed_1e5_m_s": 6.23, "ballistic_conductance_1e15_S_m2": {"(001)": 0.745, "(110)": 0.724, "(111)": 0.709}}, "LAK": {"rho_lambda_1e-16_ohm_m2": 11.7, "mean_speed_1e5_m_s": 6.61, "ballistic_conductance_1e15_S_m2": {"(001)": 0.656, "(110)": 0.639, "(111)": 0.62}}, "HSE06": {"rho_lambda_1e-16_ohm_m2": 13.3, "mean_speed_1e5_m_s": 7.83, "ballistic_conductance_1e15_S_m2": {"(001)": 0.577, "(110)": 0.563, "(111)": 0.541}}, "r²SCAN with spin–orbit coupling": {"rho_lambda_1e-16_ohm_m2": 11.2, "mean_speed_1e5_m_s": 6.53, "ballistic_conductance_1e15_S_m2": {"(001)": 0.682, "(110)": 0.664, "(111)": 0.647}}}, "at_0_K": {"Hall_coefficient_1e-10_m3_C": {"r²SCAN": {"equal_mean_free_paths": -0.811, "equal_relaxation_times": 0.147}}, "largest_change_of_a_component_with_finer_meshes_and_sheets_in_r²SCAN": {"equal_mean_free_paths": {"1e-10_m3_C": 0.002, "percent_of_the_largest_component": 0.2}, "equal_relaxation_times": {"1e-10_m3_C": 0.0, "percent_of_the_largest_component": 0.2}}}, "copper_calculated_likewise": {"Hall_coefficient_at_295_K_1e-10_m3_C": {"with_the_phonons'_scattering": {"r²SCAN": -0.399, "PBEsol": -0.389, "RPBE": -0.477}, "equal_mean_free_paths": {"r²SCAN": -0.357, "PBEsol": -0.358, "LAK": -0.35, "HSE06": -0.375}, "equal_relaxation_times": {"r²SCAN": -0.452, "PBEsol": -0.453, "LAK": -0.444, "HSE06": -0.472}}, "transverse_magnetoresistance_at_100_T_nm_percent": {"r²SCAN": 0.027, "PBEsol": 0.027, "LAK": 0.027, "HSE06": 0.028}}, "structure_in_r²SCAN": {"conventional_cell": {"lengths_A": [4.2173, 4.2173, 4.2173], "angles_deg": [90.0, 90.0, 90.0]}, "primitive_vectors_A": [[4.2173, 0.0, 0.0], [0.0, 4.2173, 0.0], [0.0, 0.0, 4.2173]], "fractional_sites": [["Nb", 0.0, 0.5, 0.5], ["Nb", 0.5, 0.0, 0.5], ["Nb", 0.5, 0.5, 0.0], ["O", 0.5, 0.0, 0.0], ["O", 0.0, 0.5, 0.0], ["O", 0.0, 0.0, 0.5]]}, "notes_on_the_results": {"doubts": ["The mean Hall coefficient's sign depends on the scattering: r²SCAN's for equal paths is the opposite of that for equal times and the phonons' own scattering in r²SCAN, and so may be wrong."]}, "run_times": ["r²SCAN relaxation of the crystal, with a search for lower electronic states, in our DFT code (6 atoms): 25 s on 32 vCPUs (AMD EPYC).", "r²SCAN Fermi sheets at 295 K, with their orbits in a magnetic field, in our DFT code (6 atoms): 269 s on 16 vCPUs (Intel Xeon).", "r²SCAN Fermi sheets at 0 K, with their orbits in a magnetic field, in our DFT code, 2 runs (6 atoms): 19 to 34 s each on 16 vCPUs (AMD EPYC, Intel Xeon).", "PBEsol Fermi sheets at 295 K, with their orbits in a magnetic field, in our DFT code (6 atoms): 187 s on 16 vCPUs (Intel Xeon).", "LAK Fermi sheets at 295 K, with their orbits in a magnetic field, in our DFT code (6 atoms): 135 s on 16 vCPUs (AMD EPYC).", "HSE06 Fermi sheets at 295 K, with their orbits in a magnetic field, in our DFT code, in which at least one calculation stopped for want of memory: 110 s on 16 vCPUs (Intel Xeon).", "HSE06 Fermi sheets at 295 K, with their orbits in a magnetic field, in our DFT code (6 atoms): 27 s on 16 vCPUs (AMD EPYC).", "r²SCAN with spin–orbit coupling Fermi sheets at 295 K, with their orbits in a magnetic field, in our DFT code (6 atoms): 227 s on 16 vCPUs (Intel Xeon).", "r²SCAN phonons and their Hall coefficient, in our DFT code (6 atoms): 722 s on 32 vCPUs (AMD EPYC 9755).", "HSE06 Fermi sheets at 295 K, for the sum over their triangles, in our DFT code (6 atoms): 85 s on 16 vCPUs (Intel Xeon)."]}